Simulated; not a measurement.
{"subject": "Diffusion of one F adatom on Au(100)", "series": ["Adatoms on Au(100), in which the adatom changes", "F adatoms on metals' fcc (100) faces, in which the substrate's metal changes"], "substrate": "The cell has Au₈₀ and one adatom, in 11.60 × 11.60 Å at 90°, and is 23.7 Å high. It was cut from the fcc crystal (a = 4.101 Å in r²SCAN+rVV10), with close-packed rows along x, and its lowest 32 atoms are held. The clean slab was relaxed in each semilocal method, also from one random shake, which found nothing lower by over 0.02 eV. No other reconstruction was tried, whatever the real face does.", "method": {"r²SCAN+rVV10": "Plane-wave PAW in the DFT code, with a cutoff of 570 eV (the middle of a smooth one), 3 × 3 k-points centred on Γ, Gaussian smearing of 0.15 eV extrapolated to zero, and a dipole correction. Sites and saddles were run without spin, unless a test of each found a lower magnetic state. Each site and saddle is converged to 0.03 eV/Å on DFT's own forces, and each saddle's DFT curvature along its path is negative or nearly zero, unless a doubt says otherwise. Forces had an SCF tolerance of 1e-6 eV an atom, which is looser than the default. Each energy had the default, and the program's search for lower electronic states.", "PBEsol": "Converged in the same way at its own lattice constant (-0.4%), with a cutoff of 510 eV. Its points began at r²SCAN+rVV10's, and it had no search of its own for other sites or paths.", "RPBE": "Converged in the same way at its own lattice constant (+2.4%), with a cutoff of 510 eV. Its points began at r²SCAN+rVV10's, and it had no search of its own for other sites or paths.", "search": "The learned potential PET-MAD-S v1.6.0, corrected to this case's 8 r²SCAN+rVV10 points, proposed the structures. From 5 unlike places it found 1 site and traced 1 path between sites. Exchange with the surface's atoms isn't covered. Every energy here is DFT's, but which sites a saddle joins, and the stability of each point in other directions, rest on that corrected potential.", "left_out": "The energies have no zero-point or thermal part, and no spin–orbit coupling. The cell is neutral, and the surface has no defects but those named."}, "known_errors": ["Against 87 measured barriers on flat faces, mostly of metals, r²SCAN+rVV10's median error is 26% (0.08 eV), more often too high than too low, which misses our mark of 20%. Between cases that share an adatom or a substrate and differ by over 0.1 eV, it has the right order in 169 of 186 pairs, with a mean error of 47% of the mean difference. The measurements have errors too, and those of different laboratories sometimes differ severalfold. On the 67 that all three have, the median errors are 25% in r²SCAN+rVV10, 26% in PBEsol and 19% in RPBE.", "Against 26 measured adsorption energies of metal atoms, nearly all on metals, r²SCAN+rVV10's median error is 26% (0.53 eV; always guessing the measured median gives 15%), and it binds too strongly in 21. That misses our mark of 10%.", "A harder search from other starts, begun on another potential, was made for 24 random cases of this sort. It changed none of 31 barriers by over 0.03 eV, and 2 more had a value in only one of the searches. Rearranged structures are only met by chance, and it met one over 0.1 eV below the usual search's lowest in 1 of those cases. In one its lowest site was 1.6 eV (20%) higher.", "In 15 random cases on flat metals, two more layers with a finer k-mesh and more vacuum changed barriers by a mean of 0.01 eV (2% of their mean size) and at most 0.03 eV, and adsorption energies by a mean of 0.04 eV (1% or less of their mean size) and at most 0.14 eV. In 1 case the larger cell gave no barrier. In one more the two cells' lowest sites were unlike structures, 2.8 eV apart.", "In 11 random cases on flat metals, a wider cell changed barriers by a mean of 0.01 eV (3% of their mean size) and at most 0.07 eV, and adsorption energies by a mean of 0.04 eV (1% of their mean size) and at most 0.11 eV. In one more the two cells' lowest sites were unlike structures, 1.1 eV apart."], "meanings": "An adsorption energy is from the clean slab and the free atom, and is negative where the atom binds. A barrier for hopping is the highest saddle on the lowest route that was found from the adatom's lowest site to a copy of it, less that site's energy. A structure counts as rearranged, and not as a site, if an atom of the slab has left its place, or if the adatom lies over 2 Å below where it would touch the slab from above (by covalent radii).", "energies_eV": {"barrier for hopping, in the easiest direction": {"r²SCAN+rVV10": 0.136, "PBEsol": 0.161, "RPBE": 0.154}, "adsorption energy": {"r²SCAN+rVV10": -3.123, "PBEsol": -3.375, "RPBE": -2.8}}, "agreement_between_methods": ["The barrier for hopping spans 0.025 eV among these 3 methods, or 17% of their mean size.", "The adsorption energy spans 0.575 eV among these 3 methods, or 19% of their mean size.", "They agree on the sign of each energy that more than one of them gives."], "rates_per_second": {"about": "At 25, 100, 250 and 400 °C, for crossing one copy of that saddle from the site that its barrier counts from, by transition-state theory with no tunnelling or recrossing. Every method takes r²SCAN+rVV10's prefactors, which treat the adatom alone, on a held slab, as a quantum harmonic oscillator. The prefactors haven't been checked against measurements, and an error of 0.1 eV in a barrier changes a rate 49-fold at 25 °C and 5.6-fold at 400 °C.", "hopping, in the easiest direction": {"prefactor": "4.9e12, 4.8e12, 4.7e12, 4.7e12 (from vibrations of 2.1, 7.3 and 9.0 THz at the site, and 3.6 and 8.4 THz across the saddle)", "note": "The barrier is under 3 kT from 400 °C in r²SCAN+rVV10, PBEsol and RPBE. The motion is then no longer by separate hops, and the rate is only a scale.", "r²SCAN+rVV10": "2.5e10, 7.0e10, 2.3e11, 4.5e11", "PBEsol": "9.3e9, 3.2e10, 1.3e11, 2.9e11", "RPBE": "1.2e10, 4.0e10, 1.6e11, 3.3e11", "fastest_over_slowest": "2.6, 2.2, 1.7, 1.5"}}, "routes_in_r²SCAN+rVV10": {"barrier for hopping, in the easiest direction": "Routes of this height span the whole plane. On the corrected potential one of them has 2 moves, of 2.1 and 2.1 Å, and advances by (0.0, 2.9) Å."}, "sites_and_saddles_in_r²SCAN+rVV10": {"lowest site": {"place": "a bridge", "nearest_neighbours_A": "2 Au at 2.20", "height_over_the_clean_slab's_outermost_atom_A": 1.5, "most_displaced_atom_of_the_slab": "Au, by 0.24 Å", "adatom's_Bader_charge_e": -0.65, "adatom's_Hirshfeld_moment_muB": 0.0, "change_in_the_work_function_eV": 0.29, "atoms_around_the_adatom_A": "F 0.00 0.00 0.00; Au 1.67 0.00 -1.43; Au -1.67 0.00 -1.43; Au -1.46 2.95 -1.52; Au 1.46 2.95 -1.52; Au 1.46 -2.95 -1.52; Au -1.46 -2.95 -1.52; Au 0.00 1.41 -3.45; Au 0.00 -1.42 -3.45"}, "saddle of the hop": {"energy_over_the_lowest_site_eV": 0.136, "place": "0.5 Å from a fourfold hollow", "nearest_neighbours_A": "1 Au at 2.22, 1 Au at 2.54, 1 Au at 2.55", "height_over_the_clean_slab's_outermost_atom_A": 1.33, "most_displaced_atom_of_the_slab": "Au, by 0.28 Å", "adatom's_Bader_charge_e": -0.67, "adatom's_Hirshfeld_moment_muB": 0.0, "change_in_the_work_function_eV": 0.25, "adatom's_rough_share_of_the_motion_along_the_path": 0.91, "atoms_around_the_adatom_A": "F 0.00 0.00 0.00; Au -1.28 -1.27 -1.30; Au 1.90 -1.07 -1.32; Au -1.07 1.90 -1.32; Au 1.88 1.88 -1.36; Au 0.36 0.36 -3.32; Au 0.36 -2.51 -3.31; Au -2.51 0.36 -3.31"}}, "clean_surface": {"work_function_eV": {"r²SCAN+rVV10": 5.12, "PBEsol": 5.16, "RPBE": 4.89}, "top_layer's_d_band_centre_from_the_Fermi_level_eV": {"r²SCAN+rVV10": {"Au": -3.55}}}, "free_atom": {"moment_muB": {"r²SCAN+rVV10": 1.0, "PBEsol": 1.0, "RPBE": 1.0}}, "run_times": ["r²SCAN+rVV10 relaxation of a bulk metal in the DFT code (1 atoms): 8 s on 8 vCPUs (AMD EPYC).", "r²SCAN+rVV10 relaxation of a clean slab (80 atoms): 464 s on 16 vCPUs (AMD EPYC).", "search for sites and paths on the learned potential PET-MAD-S v1.6.0 (81 atoms): 100 s on 8 vCPUs (AMD EPYC).", "r²SCAN+rVV10 single points that steer the search in the DFT code (81 atoms): 20 s on one H100.", "search for sites and paths on the learned potential PET-MAD-S v1.6.0, corrected to the DFT points so far, 2 runs (81 atoms): 159 to 266 s each on 8 vCPUs (AMD EPYC, Intel Xeon).", "r²SCAN+rVV10 points that settle a minimum, and its search for lower states, in the DFT code (81 atoms): 56 s on one H100.", "r²SCAN+rVV10 points that settle a saddle, and its search for lower states, in the DFT code (81 atoms): 55 s on one H100.", "r²SCAN+rVV10 single point of a clean slab, with the search for lower states, in the DFT code (80 atoms): 36 s on one H100.", "r²SCAN+rVV10 states of a free atom in the DFT code (1 atoms): 36 s on 8 vCPUs (AMD EPYC).", "r²SCAN+rVV10 single points for the adatom's vibrations in the DFT code, 2 runs (81 atoms): 27 s each on one H100.", "PBEsol relaxation of a bulk metal in the DFT code (1 atoms): 7 s on 8 vCPUs (AMD EPYC).", "PBEsol relaxation of a clean slab, 2 runs (80 atoms): 29 to 380 s each on 16 vCPUs (AMD EPYC, Intel Xeon).", "PBEsol single point of a clean slab, with the search for lower states, in the DFT code (80 atoms): 24 s on one H100.", "PBEsol states of a free atom in the DFT code (1 atoms): 11 s on 8 vCPUs (AMD EPYC).", "PBEsol points that settle a minimum, and its search for lower states, in the DFT code (81 atoms): 32 s on one H100.", "PBEsol points that settle a saddle, and its search for lower states, in the DFT code (81 atoms): 36 s on one H100.", "RPBE relaxation of a bulk metal in the DFT code (1 atoms): 7 s on 8 vCPUs (AMD EPYC).", "RPBE relaxation of a clean slab, 2 runs (80 atoms): 28 to 1,158 s each on 16 vCPUs (AMD EPYC, Intel Xeon).", "RPBE single point of a clean slab, with the search for lower states, in the DFT code (80 atoms): 29 s on one H100.", "RPBE states of a free atom in the DFT code (1 atoms): 22 s on 8 vCPUs (AMD EPYC 9755).", "RPBE points that settle a minimum, and its search for lower states, in the DFT code (81 atoms): 42 s on one H100.", "RPBE points that settle a saddle, and its search for lower states, in the DFT code (81 atoms): 34 s on one H100."]}